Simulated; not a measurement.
{"formula": "MnAl", "space_group": "P4/mmm", "property": "phonon-limited electrical resistivity", "method": {"name": "Harmonic phonons and their coupling to each spin's electrons by linear response in PBEsol, without spin–orbit coupling, and then the Boltzmann equation with the spins held in the ground state's order, whose result our own script scales to the converged plasma energies", "program": "dft", "known_error": "It leaves out magnons and disorder of the spins, and in our tests it gave 0.24 to 0.79 times the measured resistivities of seven magnets that are ordered at 300 K, and Fe's current a polarisation of 21%, against 77% measured in a film (arXiv:2412.20531)."}, "notes": ["The mesh of phonons stands for a supercell 11 Å wide.", "The resistivity that is given without an axis is the inverse of the conductivity's mean over directions, any mean free path is a mean too, and each plasma energy a root mean square.", "Magnons and disorder of the spins are left out. They add to the resistivity and mix the two spins' currents, the more so the nearer the ordering temperature is, which isn't calculated here.", "A magnet's phonons are interpolated plainly, with no correction from the mesh for the Fermi surface, which can put λ a fifth or more off.", "These numbers are for spins that are held in order, which can itself make directions differ. If the real crystal orders only below 300 K, or not at all, then at 300 K its current isn't polarised, and any disordered moments may scatter more than the phonons do.", "It's in PBEsol since the DFT code's linear response in r²SCAN doesn't take magnets.", "The remaining notes are on the crystal's structure and ground state.", "r²SCAN can give a metal moments that are too large, or that the real one lacks, and can choose the wrong order.", "r²SCAN's large moments on Mn made several metals' volumes over 5% too large in our tests."], "caution": "Some of these results are doubtful; see the notes after them.", "structure": {"cell": {"a": 2.784, "c": 3.584}, "sites": [["Mn", "1a", 0, 0, 0], ["Al", "1d", 0.5, 0.5, 0.5]], "relaxed_in": "r²SCAN", "starting_structure": "a calculated one from the Materials Project"}, "values": {"resistivity_300K_microohm_cm": 14, "resistivity_by_axis_300K_microohm_cm": {"a": 14, "c": 15}, "current_weighted_mean_free_path_300K_nm": 11, "size_of_the_currents_spin_polarisation_percent": 0, "carriers_by_spin": {"each": {"plasma_energy_eV": 3.0, "states_at_fermi_level_per_eV_per_atom": 0.23, "electron_phonon_coupling_lambda": 0.27, "transport_electron_phonon_coupling": 0.29}}}, "measured": ["The measured Curie temperature is 650 K (quoted by Kurichenko et al., arXiv:2007.02177, 2020)."], "ground_state": {"method": "r²SCAN", "program": "dft", "energy_above_hull_meV_per_atom": 0, "magnetic_order": "antiferromagnetic"}, "notes_on_the_results": {"notes": ["The values aren't for the structure given, but for the one to which it relaxes again in PBEsol, where its volume is 9.3% smaller and its cell's proportions change by 10%. The moments within its atoms' spheres are 34% below the ground state's.", "The two spins conduct alike along every direction, so the current isn't polarised.", "Any mean free path isn't scaled to the converged plasma energies, and its convergence wasn't checked. With an eighth of the points on the mesh for the Fermi surface, the resistivity differs by up to 1%. For any spin that carries much of the current, the full mesh's density of states is within 3% of the converged one. The phonons' own mesh wasn't refined.", "In PBEsol the crystal relaxed again to a c axis 9% shorter than the ground state's. So a difference from a value for the structure given may be partly the structure's.", "The remaining notes are on the crystal's structure and ground state.", "The crystal's relaxation began in space group Pm-3m with 2 atoms in the primitive cell, and didn't keep that symmetry.", "Against the structure on which the magnetic orders were first compared, the lowest one's relaxation strains the crystal by up to 16.8%."]}, "run_times": {"this_property": ["PBEsol single point (4 atoms, 144 k-points, spin-polarised): 3 s on 4 vCPUs (Intel Xeon 6975P-C).", "PBEsol relaxation, 3 runs (4 atoms, spin-polarised): from 6 s (726 k-points, 6 steps) to 23 s (4,046 k-points, 6 steps) on 4 vCPUs (Intel Xeon), summing to 36 s.", "PBEsol DFPT electron–phonon coupling with its ground state and Boltzmann resistivity (4 atoms, 864 k-points, 32-point q-mesh, 16,384-point fine k- and q-mesh, spin-polarised): 11 min on 60 vCPUs (AMD EPYC).", "Together these used 11 vCPU-hours."]}}